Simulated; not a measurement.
{"formula": "Y6CoCu5", "space_group": "Immm", "property": "altermagnetism and spin splitting", "method": {"name": "r²SCAN", "program": "dft", "known_error": "Its classing of a given order agreed with a second analysis for all 137 antiferromagnets in our tests, so it is as sure as the calculated order and structure."}, "notes": ["The remaining notes are on the crystal's structure and ground state.", "r²SCAN puts the magnetic metals Cr, Fe and Co too low in energy beside many of their compounds, so one that has been made can seem unstable, most of all where that element is among its competing phases.", "r²SCAN can give a metal moments that are too large, or that the real one lacks, and can choose the wrong order."], "values": {"is_altermagnet": false, "largest_spin_moment_within_a_sphere_μB": 1.56}, "structure": {"cell": {"a": 4.897, "b": 6.887, "c": 14.674}, "sites": [["Y", "4g", 0, 0.2465, 0], ["Y", "8l", 0, 0.2521, 0.3344], ["Co", "2b", 0, 0.5, 0.5], ["Cu", "2c", 0.5, 0.5, 0], ["Cu", "4i", 0, 0, 0.1639], ["Cu", "4j", 0.5, 0, 0.3342]], "relaxed_in": "r²SCAN", "starting_structure": "a calculated one from the Alexandria database"}, "ground_state": {"method": "r²SCAN", "program": "dft", "energy_above_hull_meV_per_atom": 29, "magnetic_order": "antiferromagnetic"}, "notes_on_the_results": {"notes": ["In the calculated order, spins are parallel out to 8.45 Å, and opposed in all of the Co–Co pairs at 8.47 Å and in none at 9.79 Å. The real crystal's pattern can be another.", "It isn't an altermagnet, since a translation takes one spin's atoms to the other's, which makes the two spins' bands the same at every k-point. None of the orders that were searched is one."]}}